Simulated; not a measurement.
{"formula": "CsI7Br12", "space_group": "P-1", "property": "relaxed structure and formation energy", "method": {"name": "r²SCAN+rVV10", "program": "dft"}, "notes": ["The values with spin–orbit coupling rest on a further run, with no atom moved. All the others leave it out.", "The hull is built from a list of measured and predicted phases of these elements, in the same method. Most of those were relaxed by a learned potential and then loosely by DFT, which in a few left the potential's cell as it was.", "A label such as I1 counts that element's sites, in the structure's order.", "The formation energy is relative to bcc Cs, solid I₂ and solid Br₂."], "caution": "Some of these results are doubtful; see the notes after them.", "structure": {"cell": {"a": 9.688, "b": 10.774, "c": 9.18, "alpha": 99.82, "beta": 88.98, "gamma": 118.03}, "sites": [["Cs", "1a", 0, 0, 0], ["I", "1g", 0, 0.5, 0.5], ["I", "2i", 0.0929, 0.3694, 0.8498], ["I", "2i", 0.289, 0.295, 0.3978], ["I", "2i", 0.4188, 0.8354, 0.031], ["Br", "2i", 0.1045, 0.7608, 0.4236], ["Br", "2i", 0.1853, 0.7705, 0.8382], ["Br", "2i", 0.2683, 0.4998, 0.0917], ["Br", "2i", 0.2927, 0.0586, 0.2889], ["Br", "2i", 0.309, 0.5665, 0.5206], ["Br", "2i", 0.3579, 0.1195, 0.7737]], "relaxed_in": "r²SCAN+rVV10", "before_relaxation": {"source": "a calculated one from the Alexandria database", "space_group": "P-1", "cell": {"a": 9.908, "b": 10.696, "c": 10.962, "alpha": 96.14, "beta": 96.97, "gamma": 116.23}, "sites": [["Cs", "1a", 0, 0, 0], ["I", "1g", 0, 0.5, 0.5], ["I", "2i", 0.0975, 0.3735, 0.8412], ["I", "2i", 0.2844, 0.2878, 0.3982], ["I", "2i", 0.424, 0.8337, 0.0216], ["Br", "2i", 0.0931, 0.7461, 0.405], ["Br", "2i", 0.1683, 0.765, 0.8599], ["Br", "2i", 0.2752, 0.4866, 0.0581], ["Br", "2i", 0.2849, 0.0611, 0.2833], ["Br", "2i", 0.3001, 0.5423, 0.5291], ["Br", "2i", 0.3299, 0.118, 0.816]]}}, "values": {"formation_energy_eV_per_atom": -0.208, "energy_above_hull_meV_per_atom": 70, "cohesive_energy_eV_per_atom": 1.64, "band_gap_eV": 0.49, "gap_is_direct": false, "least_direct_gap_eV": 0.53, "density_g_per_cm3": 3.96, "volume_Å3_per_atom": 41.56, "magnetic_order": "none", "formation_energy_with_spin_orbit_eV_per_atom": -0.213, "band_gap_with_spin_orbit_eV": 0.45, "least_direct_gap_with_spin_orbit_eV": 0.45, "dimensions_of_bonding": 3, "is_polar": false, "nearest_neighbours_Å": {"I–Br": 2.57, "Cs–Br": 3.67}, "neighbours": {"Cs": "6 Br (2 at 3.67, 2 at 3.79 and 2 at 3.80 Å) and 4 I (2 at 4.12 and 2 at 4.39 Å) [4 more I at 5.07 to 5.16 Å]", "I1": "4 Br (2 at 2.72 and 2 at 2.73 Å) [IBr₄ square, angles 86 to 94°]", "I2": "2 Br at 2.57 and 2.89 Å (176° apart) and 1 Cs at 4.12 Å", "I3": "2 Br at 2.59 and 2.87 Å (176° apart) and 1 Cs at 4.39 Å", "I4": "2 Br at 2.64 Å (176° apart)", "Br1 and Br5": "2 I at 2.72 to 2.89 Å (91 to 101° apart)", "Br2, Br4 and Br6": "1 I at 2.59 to 2.64 Å and 1 Cs at 3.67 to 3.80 Å", "Br3": "1 I at 2.57 Å"}, "lowest_mixture_of_other_formulas": [{"formula": "IBr", "space_group": "Cmcm", "share_of_atoms": 0.5, "formation_energy_eV_per_atom": -0.07, "structure_is_from": "the Materials Project"}, {"formula": "CsIBr4", "space_group": "C2/c", "share_of_atoms": 0.3, "formation_energy_eV_per_atom": -0.78, "structure_is_from": "Alexandria"}, {"formula": "IBr3", "space_group": "P-1", "share_of_atoms": 0.2, "formation_energy_eV_per_atom": -0.043, "structure_is_by_analogy": true}], "energy_above_that_mixture_meV_per_atom": 70}, "notes_on_the_results": {"notes": ["DFT reaches this structure both by itself and after a learned potential has taken the relaxation's first steps. No distortion of lower symmetry was looked for, except any that an order of spins or orbitals brings, so the crystal may be unstable against one.", "With a gap as narrow as this crystal's, r²SCAN+rVV10 can put the wrong valley lowest, as it does in Ge.", "The crystal's relaxation moved far from the starting structure.", "Through its 4 Br, I1 shares corners with 4 I (I–Br–I 91 to 101°). Through their 2 Br, I2 and I3 each share a corner with 1 I (I–Br–I 91 to 101°). Through its 2 Br, I4 shares no corner. That count leaves out Cs.", "No moments survive from a start with parallel spins.", "The band gap is indirect, from the zone-boundary point k = (0, 0, 0.5) to the zone-boundary point k = (0.5, −0.5, 0.5). The least direct gap lies at the zone-boundary point k = (0, 0, 0.5). Here k is in the reciprocal axes of the conventional cell.", "Spin–orbit coupling changes the gap by at most a third, and on average narrows the direct gaps by under a third of the least one, so the bands are taken not to be inverted by it.", "In r²SCAN+rVV10, a gap as narrow as this crystal's is often half the real one, or less."], "on_the_method": {"known_error": "On compounds with a large volume per atom in our tests, it missed measured formation enthalpies by 0.06 eV per atom and volumes by 1.7% on average. Its competing phases and elements may have used any of our builds. Put on one zero, their energies agreed within 0.13 meV per atom in nine of ten, but about one magnetic run in fifty ended in another state."}}, "run_times": {"relaxation_and_ground_state": ["The learned potential PET-MAD, first guess at the structure, which DFT may not use (20 atoms): 13 s on 4 vCPUs (AMD EPYC).", "r²SCAN+rVV10 single point, 3 runs (20 atoms): from 19 s (18 k-points) to 38 s (18 k-points, spin-polarised) on 16 vCPUs (Intel Xeon), summing to 79 s.", "r²SCAN+rVV10 relaxation, 5 runs (20 atoms): from 7 s (18 k-points, 2 steps) to 1.8 min (3×3×3 k-mesh, 16 steps) on 16 vCPUs, summing to 3.9 min.", "r²SCAN+rVV10 single point with band energies, 2 runs (20 atoms, 36 k-points): 40 s (bands at 46 k-points) and 85 s (bands at 126 k-points) on 16 vCPUs (Intel Xeon).", "r²SCAN+rVV10+SOC single point with band energies, 2 runs (20 atoms, 18 k-points): 41 s (with a search for the band edges over many further k-points) and 62 s (bands at 13 k-points) on 16 vCPUs (Intel Xeon).", "Together these used 2.4 vCPU-hours."]}}